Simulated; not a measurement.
{"formula": "Hf3O3N2", "space_group": "Cm", "property": "spin–orbit splittings at the band edges", "method": {"name": "r²SCAN with spin–orbit coupling", "program": "dft", "known_error": "In our tests on 11 semiconductors with no atom heavier than tellurium, r²SCAN's split-off energies were typically 5% under the measured ones (in Carrier and Wei, arXiv:cond-mat/0403409), while its gaps are usually too narrow, and its spin splittings have had only one test against measurement (Sakano et al., arXiv:1205.3005)."}, "notes": ["The bands, and so the gap, were made self-consistent with spin–orbit coupling, with no atom moved.", "Coordinates of k are in the reciprocal axes of the conventional cell.", "The remaining notes are on the crystal's structure and ground state.", "The gap in r²SCAN is typically 20 to 30% too narrow, by our tests."], "caution": "The crystal's structure or ground state is in some doubt; see the notes after the results.", "structure": {"cell": {"a": 10.568, "b": 3.988, "c": 10.609, "beta": 90.64}, "sites": [["Hf", "2a", 0, 0, 0], ["Hf", "2a", 0.0063, 0, 0.3844], ["Hf", "2a", 0.055, 0, 0.6908], ["Hf", "2a", 0.6798, 0, 0.1912], ["Hf", "2a", 0.7188, 0, 0.4992], ["Hf", "2a", 0.7263, 0, 0.8844], ["O", "2a", 0.1095, 0, 0.1823], ["O", "2a", 0.5532, 0, 0.0202], ["O", "2a", 0.6149, 0, 0.6883], ["O", "2a", 0.8179, 0, 0.3276], ["O", "2a", 0.9054, 0, 0.8198], ["O", "2a", 0.9073, 0, 0.5551], ["N", "2a", 0.1588, 0, 0.8652], ["N", "2a", 0.1623, 0, 0.5205], ["N", "2a", 0.5637, 0, 0.3606], ["N", "2a", 0.8168, 0, 0.0552]], "relaxed_in": "r²SCAN", "starting_structure": "a calculated one from the Alexandria database"}, "values": {"r²SCAN_gap_without_the_coupling_eV": 3.69, "r²SCAN_gap_with_the_coupling_eV": 3.67, "valence_top_at": "near k = (0.5, 0.22, −0.25)", "conduction_bottom_at": "zone-boundary point k = (1, 0, −0.5)", "valence_spin_splitting_meV": 43, "conduction_spin_splitting_meV": 0, "conduction_spin_splitting_coefficient_α_eV_Å": "under 0.05"}, "ground_state": {"method": "r²SCAN", "program": "dft", "energy_above_hull_meV_per_atom": 58, "magnetic_order": "none"}, "notes_on_the_results": {"notes": ["Without the coupling, neither edge is a threefold level that lies clear of the other bands, so no split-off energy is given.", "Spins at the valence edge: the band's two branches lie 43 meV apart. The edge is a valley away from the k-points at which time reversal makes them meet, so it has no linear coefficient. Of such points the band comes nearest to the edge at Γ, 107 meV lower, near which its branches part by 2αk, with α of 0.20 eV Å along [0 1 0], 0.07 along [1 0 −1], and next to nothing at right angles to both.", "Spins at the conduction edge: the band's two branches lie within 1 meV of each other. Near the zone-boundary point k = (1, 0, −0.5) they have no splitting that is linear in k, or one with a coefficient under 0.05 eV Å. The fit gives about 0.019, which is too small to be resolved here.", "The remaining notes are on the crystal's structure and ground state.", "The crystal lies 58 meV per atom above another structure of this formula, one from our own calculations in space group Cmc2_1."]}, "run_times": {"this_property": ["r²SCAN+SOC single point with band energies (16 atoms, 48 k-points, with a search for the band edges over many further k-points): 82 s on 16 vCPUs (AMD EPYC)."]}}